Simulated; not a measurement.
{"formula": "Ca2Co12P7", "space_group": "P-6", "property": "Bader charges", "method": {"name": "r²SCAN, with Bader's analysis of the density", "program": "our DFT code", "known_error": "In our tests on over 100 crystals, our DFT code's and VASP's mean charges of an element differed by 0.01 e in the median, and by about 0.3 e at most, in perchlorates, where our DFT code's match a calculation with all the electrons."}, "notes": ["Sites are numbered by element in the order of the structure's list, and are given only where an element's atoms differ by 0.05 e or more.", "A Bader charge is not an oxidation state: in a salt it's usually smaller, and in an alloy it also counts how the atoms share the space.", "Our own script averages the atoms' charges, and gives any maximum of the density on a bond between two like atoms of a non-metal or metalloid to those atoms.", "Electrons between the atoms, as in an electride, count as an atom's unless the density has a maximum there.", "The remaining notes are on the crystal's structure and ground state.", "r²SCAN can give a metal moments that are too large, or that the real one lacks, and can choose the wrong order."], "values": {"mean_charges_e": {"Ca": 1.33, "Co": 0.15, "P": -0.64}, "charges_of_unlike_sites_e": {"Co1": 0.11, "Co2": 0.06, "Co3": 0.04, "Co4": 0.4, "P1": -0.45, "P2": -0.65, "P3": -0.69}, "mean_basin_volumes_Å3": {"Ca": 11.1, "Co": 10.5, "P": 14.2}}, "structure": {"cell": {"a": 8.929, "c": 3.592}, "sites": [["Ca", "1a", 0, 0, 0], ["Ca", "1d", "1/3", "2/3", 0.5], ["Co", "3j", 0.093, 0.391, 0], ["Co", "3j", 0.3938, 0.2166, 0], ["Co", "3k", 0.0505, 0.7647, 0.5], ["Co", "3k", 0.5476, 0.1246, 0.5], ["P", "1e", "2/3", "1/3", 0], ["P", "3j", 0.0794, 0.6347, 0], ["P", "3k", 0.264, 0.0428, 0.5]], "relaxed_in": "r²SCAN", "starting_structure": "a measured one from the Crystallography Open Database"}, "ground_state": {"method": "r²SCAN", "program": "our DFT code", "energy_above_hull_meV_per_atom": 0, "magnetic_order": "ferromagnetic"}, "run_times": {"this_property": ["Our DFT code, r²SCAN single point with Bader charges (21 atoms, 504 k-points, spin-polarised): 2.2 min on 16 vCPUs (AMD EPYC)."]}}